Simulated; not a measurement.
{"material": "monolayer phosphorene on Mo(111)", "family": "contacts to monolayer semiconductors", "design": {"channel": "phosphorene", "contact": "Mo", "face": "(111)"}, "system": "monolayer phosphorene on Mo(111)", "channel": "phosphorene", "contact": "Mo", "contact_structure": "bcc", "contact_face": "(111)", "method": "One unstrained sheet on a slab of the contact, relaxed in r²SCAN+rVV10 by our DFT code, with 0.1 eV of Gaussian smearing, from a structure that the learned potential PET-MAD had chosen and relaxed. The free sheet's HSE06 band edges, with spin–orbit shifts from r²SCAN in VASP, are placed by the electrostatic potential at the sheet's innermost atoms. The values are the cells' weighted mean.", "check_against_measurements": {"summary": "Against published spectra of 18 monolayers on clean conductors (such as those of Bruix et al.), hole barriers were 0.20 eV off (root mean square, and 0.64 at worst), and the change from one channel to another 0.13 eV off, while three monolayer transistors' electron barriers (Xing et al. and Liu et al.) were 0.16 to 0.63 eV under the calculated ones. The change from one contact to another is much less sure: in those spectra it was 0.23 eV off, no better than predicting no change (0.20), and in devices, mostly of thicker flakes that were calculated as one sheet, it was 0.34 eV off against 0.42, a gain that rests on one laboratory's series, with only 5 of 14 large calculated changes measured at half their size or more. One more measured contact gave no result, as its relaxation didn't settle. A later comparison, with one spectrum each of MoSSe, WSSe, PtTe₂, phosphorene, arsenene and PbI₂ (such as that of Sakano et al.), was worse: their hole barriers were 0.38 eV off (0.73 for phosphorene), and a change of channel 0.41 eV, against 0.73 for predicting none. Beyond those, only the dichalcogenides of Mo and W, PtSe₂, InSe and GaSe were compared. The other properties, the metallic compounds and most of the other contacts weren't.", "properties": {"electron barrier": {"bar": "missed, with an error of 0.23 eV in a change of contact in spectra, against 0.20 for predicting no change, though it met the bar in devices and, over all the spectra, for a change of channel", "least_change_taken_as_resolved": "0.45 eV"}, "hole barrier": {"bar": "missed, with an error of 0.23 eV in a change of contact in spectra, against 0.20 for predicting no change, though it met the bar in devices and, over all the spectra, for a change of channel", "least_change_taken_as_resolved": "0.45 eV"}}, "failed": {"a barrier's change between two contacts, against spectra": "an error in a change of 0.23 eV, against a bar of 0.40 and 0.20 for predicting no change, though it beat that against devices"}}, "limits": "This is an ideal, clean and static contact to an undoped sheet, unlike a metal that is evaporated straight onto one. The free sheet's edges are moved rigidly, which leaves out the contact's screening of the gap and the mixing of their states. Barriers read from transistors can be far lower. Only pure Fe, Co and Ni have spin, and no charge density wave is looked for. The sheet can shift one thin slab's work function by up to about 0.3 eV.", "notes": ["a spacing that is marked as unreliable counted the atoms within 0.9 Å of the sheet's lowest, and the one beside it is of its whole lowest plane"], "caution": "Some of these results are doubtful; see the notes after them.", "definitions": "The electron barrier is the sheet's conduction edge less the Fermi level, and the hole barrier the Fermi level less its valence edge. The spacing is between the two facing planes of atoms. The work of separation parts the two without letting either relax.", "free_sheet": {"structure": "black phosphorus", "lattice_A": [3.287, 4.587], "ionisation_energy_eV": 5.432, "electron_affinity_eV": 3.915}, "values": {"electron_barrier_eV": 0.802, "hole_barrier_eV": 0.715, "work_function_of_slab_underside_eV": 4.126, "vacuum_level_change_on_adding_sheet_eV": 0.691, "rigid_work_of_separation_J_per_m2": 5.926, "spacing_between_outer_planes_A": 1.422}, "cells": [{"contact_thickness": "9 planes", "contact_strains": [0.0317, -0.0041], "area_A2": 105.52, "weight": 0.5, "values": {"electron_barrier_eV": 0.862, "hole_barrier_eV": 0.655, "work_function_of_slab_underside_eV": 4.073, "vacuum_level_change_on_adding_sheet_eV": 0.759, "rigid_work_of_separation_J_per_m2": 5.905, "spacing_between_outer_planes_A": 1.408}, "largest_force_eV_per_A": 0.026, "structure_from_learned_potential": {"cell_A": [[0.0, 4.587, 0.0], [-23.006, 0.0, 0.0], [0.0, 0.0, 25.054]], "symbols": ["P", "P", "P", "P", "P", "P", "P", "P", "P", "P", "P", "P", "P", "P", "P", "P", "P", "P", "P", "P", "P", "P", "P", "P", "P", "P", "P", "P", "Mo", "Mo", "Mo", "Mo", "Mo", "Mo", "Mo", "Mo", "Mo", "Mo", "Mo", "Mo", "Mo", "Mo", "Mo", "Mo", "Mo", "Mo", "Mo", "Mo", "Mo", "Mo", "Mo", "Mo", "Mo", "Mo", "Mo", "Mo", "Mo", "Mo", "Mo", "Mo", "Mo", "Mo", "Mo", "Mo", "Mo", "Mo", "Mo", "Mo", "Mo", "Mo", "Mo", "Mo", "Mo", "Mo", "Mo", "Mo", "Mo", "Mo", "Mo", "Mo", "Mo", "Mo"], "positions_A": [[-23.882, 4.331, 18.038], [-22.104, 5.566, 17.77], [-22.643, 6.238, 15.7], [-24.019, 7.95, 15.997], [-20.75, 3.909, 17.273], [-19.003, 5.152, 16.966], [-18.803, 4.866, 14.645], [-21.219, 7.829, 15.104], [-17.521, 3.617, 17.475], [-15.884, 5.032, 17.887], [-15.942, 5.927, 15.818], [-17.202, 7.73, 15.206], [-14.104, 3.65, 17.78], [-12.556, 5.174, 17.273], [-13.101, 5.817, 15.176], [-14.428, 7.484, 15.702], [-10.812, 3.887, 16.872], [-9.216, 5.296, 17.49], [-9.095, 6.089, 15.338], [-10.644, 8.894, 14.557], [-7.475, 3.879, 17.628], [-5.799, 5.282, 17.311], [-5.937, 5.993, 15.14], [-7.497, 7.589, 15.542], [-4.059, 4.061, 17.862], [-2.629, 5.684, 18.054], [-2.827, 4.757, 14.44], [-3.075, 7.214, 16.312], [-19.176, 2.514, 13.888], [-15.281, -0.12, 14.012], [-11.248, 2.069, 13.93], [-7.678, 0.095, 13.84], [-3.911, 2.336, 14.012], [-0.155, -0.024, 14.026], [-20.589, 0.08, 13.003], [-16.532, 2.266, 12.949], [-12.784, 4.503, 13.051], [-8.851, 2.353, 12.92], [-5.152, 4.621, 13.054], [-1.296, 2.253, 13.048], [-21.728, 2.293, 12.147], [-17.894, 0.0, 12.147], [-14.06, 2.293, 12.147], [-10.225, 0.0, 12.147], [-6.391, 2.293, 12.147], [-2.556, 0.0, 12.147], [0.0, 0.0, 11.226], [-19.172, 2.293, 11.226], [-15.338, 0.0, 11.226], [-11.503, 2.293, 11.226], [-7.669, 0.0, 11.226], [-3.834, 2.293, 11.226], [-1.278, 2.293, 10.336], [-20.45, 4.586, 10.336], [-16.616, 2.293, 10.336], [-12.781, 4.586, 10.336], [-8.947, 2.293, 10.336], [-5.113, 4.586, 10.336], [-2.556, 0.0, 9.43], [-21.728, 2.293, 9.43], [-17.894, 0.0, 9.43], [-14.06, 2.293, 9.43], [-10.225, 0.0, 9.43], [-6.391, 2.293, 9.43], [-3.834, 2.293, 8.426], [0.0, 0.0, 8.426], [-19.172, 2.293, 8.426], [-15.338, 0.0, 8.426], [-11.503, 2.293, 8.426], [-7.669, 0.0, 8.426], [-5.113, 0.0, 7.716], [-1.278, 2.293, 7.716], [-20.45, 0.0, 7.716], [-16.616, 2.293, 7.716], [-12.781, 0.0, 7.716], [-8.947, 2.293, 7.716], [-6.391, 2.293, 7.0], [-2.556, 4.586, 7.0], [-21.728, 2.293, 7.0], [-17.894, 4.586, 7.0], [-14.06, 2.293, 7.0], [-10.225, 4.586, 7.0]]}, "structure_after_dft": {"cell_A": [[0.0, 4.587, 0.0], [-23.006, 0.0, 0.0], [0.0, 0.0, 25.054]], "symbols": ["P", "P", "P", "P", "P", "P", "P", "P", "P", "P", "P", "P", "P", "P", "P", "P", "P", "P", "P", "P", "P", "P", "P", "P", "P", "P", "P", "P", "Mo", "Mo", "Mo", "Mo", "Mo", "Mo", "Mo", "Mo", "Mo", "Mo", "Mo", "Mo", "Mo", "Mo", "Mo", "Mo", "Mo", "Mo", "Mo", "Mo", "Mo", "Mo", "Mo", "Mo", "Mo", "Mo", "Mo", "Mo", "Mo", "Mo", "Mo", "Mo", "Mo", "Mo", "Mo", "Mo", "Mo", "Mo", "Mo", "Mo", "Mo", "Mo", "Mo", "Mo", "Mo", "Mo", "Mo", "Mo", "Mo", "Mo", "Mo", "Mo", "Mo", "Mo"], "positions_A": [[-23.9, 4.26, 18.029], [-22.14, 5.538, 17.798], [-22.696, 6.222, 15.718], [-24.052, 7.939, 15.98], [-20.766, 3.883, 17.299], [-19.005, 5.14, 16.988], [-18.773, 4.896, 14.645], [-21.222, 7.779, 15.14], [-17.522, 3.629, 17.55], [-15.881, 5.075, 17.866], [-15.96, 5.91, 15.768], [-17.267, 7.655, 15.252], [-14.148, 3.664, 17.747], [-12.555, 5.186, 17.32], [-12.992, 5.927, 15.251], [-14.463, 7.484, 15.678], [-10.809, 3.881, 16.906], [-9.2, 5.296, 17.469], [-9.089, 6.083, 15.302], [-10.761, 8.894, 14.544], [-7.462, 3.879, 17.622], [-5.778, 5.288, 17.306], [-5.919, 6.02, 15.134], [-7.503, 7.591, 15.525], [-4.059, 4.014, 17.845], [-2.62, 5.665, 18.029], [-2.846, 4.705, 14.47], [-3.083, 7.177, 16.269], [-19.203, 2.535, 13.868], [-15.383, -0.204, 13.985], [-11.23, 2.063, 13.908], [-7.613, 0.094, 13.813], [-3.889, 2.304, 13.952], [-0.147, -0.048, 14.033], [-20.606, 0.092, 13.035], [-16.545, 2.243, 12.973], [-12.843, 4.528, 13.107], [-8.818, 2.372, 12.933], [-5.124, 4.596, 13.046], [-1.284, 2.242, 13.062], [-21.728, 2.293, 12.126], [-17.894, 0.0, 12.126], [-14.06, 2.293, 12.126], [-10.225, 0.0, 12.126], [-6.391, 2.293, 12.126], [-2.556, 0.0, 12.126], [0.0, 0.0, 11.234], [-19.172, 2.293, 11.234], [-15.338, 0.0, 11.234], [-11.503, 2.293, 11.234], [-7.669, 0.0, 11.234], [-3.834, 2.293, 11.234], [-1.278, 2.293, 10.316], [-20.45, 4.586, 10.316], [-16.616, 2.293, 10.316], [-12.781, 4.586, 10.316], [-8.947, 2.293, 10.316], [-5.113, 4.586, 10.316], [-2.556, 0.0, 9.439], [-21.728, 2.293, 9.439], [-17.894, 0.0, 9.439], [-14.06, 2.293, 9.439], [-10.225, 0.0, 9.439], [-6.391, 2.293, 9.439], [-3.834, 2.293, 8.43], [0.0, 0.0, 8.43], [-19.172, 2.293, 8.43], [-15.338, 0.0, 8.43], [-11.503, 2.293, 8.43], [-7.669, 0.0, 8.43], [-5.113, 0.0, 7.725], [-1.278, 2.293, 7.725], [-20.45, 0.0, 7.725], [-16.616, 2.293, 7.725], [-12.781, 0.0, 7.725], [-8.947, 2.293, 7.725], [-6.391, 2.293, 7.005], [-2.556, 4.586, 7.005], [-21.728, 2.293, 7.005], [-17.894, 4.586, 7.005], [-14.06, 2.293, 7.005], [-10.225, 4.586, 7.005]]}}, {"contact_thickness": "10 planes", "contact_strains": [0.0317, -0.0041], "area_A2": 105.52, "weight": 0.5, "values": {"electron_barrier_eV": 0.742, "hole_barrier_eV": 0.775, "work_function_of_slab_underside_eV": 4.179, "vacuum_level_change_on_adding_sheet_eV": 0.622, "rigid_work_of_separation_J_per_m2": 5.947, "spacing_between_outer_planes_A": 1.437}, "largest_force_eV_per_A": 0.039, "structure_from_learned_potential": {"cell_A": [[0.0, 4.587, 0.0], [-23.006, 0.0, 0.0], [0.0, 0.0, 25.953]], "symbols": ["P", "P", "P", "P", "P", "P", "P", "P", "P", "P", "P", "P", "P", "P", "P", "P", "P", "P", "P", "P", "P", "P", "P", "P", "P", "P", "P", "P", "Mo", "Mo", "Mo", "Mo", "Mo", "Mo", "Mo", "Mo", "Mo", "Mo", "Mo", "Mo", "Mo", "Mo", "Mo", "Mo", "Mo", "Mo", "Mo", "Mo", "Mo", "Mo", "Mo", "Mo", "Mo", "Mo", "Mo", "Mo", "Mo", "Mo", "Mo", "Mo", "Mo", "Mo", "Mo", "Mo", "Mo", "Mo", "Mo", "Mo", "Mo", "Mo", "Mo", "Mo", "Mo", "Mo", "Mo", "Mo", "Mo", "Mo", "Mo", "Mo", "Mo", "Mo", "Mo", "Mo", "Mo", "Mo", "Mo", "Mo"], "positions_A": [[-23.867, 4.427, 18.89], [-22.121, 5.714, 18.646], [-22.581, 6.381, 16.532], [-24.008, 8.045, 16.854], [-20.736, 4.082, 18.227], [-18.948, 5.164, 18.789], [-18.105, 6.588, 17.208], [-21.066, 7.959, 16.047], [-17.575, 3.496, 18.953], [-15.81, 4.826, 18.939], [-16.087, 5.767, 16.911], [-18.053, 9.069, 15.337], [-14.079, 3.513, 18.627], [-12.665, 5.132, 18.117], [-13.318, 5.836, 16.016], [-14.723, 7.456, 16.568], [-10.881, 3.89, 17.715], [-9.254, 5.304, 18.319], [-9.134, 6.097, 16.187], [-10.859, 8.9, 15.448], [-7.501, 3.897, 18.482], [-5.816, 5.304, 18.171], [-5.946, 6.033, 16.009], [-7.531, 7.595, 16.398], [-4.053, 4.116, 18.72], [-2.628, 5.75, 18.917], [-2.884, 4.76, 15.325], [-3.051, 7.266, 17.176], [-19.128, 2.277, 14.918], [-15.373, -0.032, 14.912], [-11.347, 2.059, 14.808], [-7.655, 0.112, 14.695], [-3.909, 2.35, 14.881], [-0.061, 0.037, 14.878], [-20.486, 0.004, 13.939], [-16.582, 2.314, 13.941], [-12.842, 4.504, 13.908], [-8.872, 2.358, 13.801], [-5.152, 4.624, 13.922], [-1.25, 2.274, 13.93], [-21.728, 2.293, 13.038], [-17.894, 0.0, 13.038], [-14.06, 2.293, 13.038], [-10.225, 0.0, 13.038], [-6.391, 2.293, 13.038], [-2.556, 0.0, 13.038], [0.0, 0.0, 12.164], [-19.172, 2.293, 12.164], [-15.338, 0.0, 12.164], [-11.503, 2.293, 12.164], [-7.669, 0.0, 12.164], [-3.834, 2.293, 12.164], [-1.278, 2.293, 11.235], [-20.45, 4.586, 11.235], [-16.616, 2.293, 11.235], [-12.781, 4.586, 11.235], [-8.947, 2.293, 11.235], [-5.113, 4.586, 11.235], [-2.556, 0.0, 10.326], [-21.728, 2.293, 10.326], [-17.894, 0.0, 10.326], [-14.06, 2.293, 10.326], [-10.225, 0.0, 10.326], [-6.391, 2.293, 10.326], [-3.834, 2.293, 9.418], [0.0, 0.0, 9.418], [-19.172, 2.293, 9.418], [-15.338, 0.0, 9.418], [-11.503, 2.293, 9.418], [-7.669, 0.0, 9.418], [-5.113, 0.0, 8.415], [-1.278, 2.293, 8.415], [-20.45, 0.0, 8.415], [-16.616, 2.293, 8.415], [-12.781, 0.0, 8.415], [-8.947, 2.293, 8.415], [-6.391, 2.293, 7.717], [-2.556, 4.586, 7.717], [-21.728, 2.293, 7.717], [-17.894, 4.586, 7.717], [-14.06, 2.293, 7.717], [-10.225, 4.586, 7.717], [-7.669, 0.0, 7.0], [-3.834, 2.293, 7.0], [0.0, 0.0, 7.0], [-19.172, 2.293, 7.0], [-15.338, 0.0, 7.0], [-11.503, 2.293, 7.0]]}, "structure_after_dft": {"cell_A": [[0.0, 4.587, 0.0], [-23.006, 0.0, 0.0], [0.0, 0.0, 25.953]], "symbols": ["P", "P", "P", "P", "P", "P", "P", "P", "P", "P", "P", "P", "P", "P", "P", "P", "P", "P", "P", "P", "P", "P", "P", "P", "P", "P", "P", "P", "Mo", "Mo", "Mo", "Mo", "Mo", "Mo", "Mo", "Mo", "Mo", "Mo", "Mo", "Mo", "Mo", "Mo", "Mo", "Mo", "Mo", "Mo", "Mo", "Mo", "Mo", "Mo", "Mo", "Mo", "Mo", "Mo", "Mo", "Mo", "Mo", "Mo", "Mo", "Mo", "Mo", "Mo", "Mo", "Mo", "Mo", "Mo", "Mo", "Mo", "Mo", "Mo", "Mo", "Mo", "Mo", "Mo", "Mo", "Mo", "Mo", "Mo", "Mo", "Mo", "Mo", "Mo", "Mo", "Mo", "Mo", "Mo", "Mo", "Mo"], "positions_A": [[-23.892, 4.363, 18.866], [-22.162, 5.678, 18.64], [-22.632, 6.357, 16.503], [-24.039, 8.05, 16.815], [-20.752, 4.053, 18.224], [-18.968, 5.176, 18.767], [-18.165, 6.596, 17.157], [-21.096, 7.903, 16.048], [-17.586, 3.481, 18.918], [-15.862, 4.879, 18.902], [-16.146, 5.785, 16.862], [-18.096, 9.093, 15.346], [-14.142, 3.552, 18.595], [-12.696, 5.154, 18.102], [-13.337, 5.9, 16.007], [-14.798, 7.474, 16.531], [-10.92, 3.87, 17.702], [-9.275, 5.278, 18.313], [-9.163, 6.062, 16.179], [-10.823, 8.914, 15.408], [-7.505, 3.89, 18.479], [-5.81, 5.305, 18.174], [-5.938, 6.039, 16.001], [-7.548, 7.56, 16.391], [-4.055, 4.066, 18.702], [-2.625, 5.734, 18.9], [-2.975, 4.657, 15.342], [-3.054, 7.233, 17.13], [-19.153, 2.303, 14.861], [-15.372, 0.002, 14.897], [-11.377, 2.076, 14.812], [-7.653, 0.094, 14.699], [-3.901, 2.297, 14.836], [-0.007, 0.01, 14.866], [-20.481, 0.014, 13.941], [-16.574, 2.33, 13.928], [-12.838, 4.504, 13.911], [-8.856, 2.373, 13.82], [-5.16, 4.596, 13.923], [-1.237, 2.268, 13.921], [-21.728, 2.293, 13.029], [-17.894, 0.0, 13.029], [-14.06, 2.293, 13.029], [-10.225, 0.0, 13.029], [-6.391, 2.293, 13.029], [-2.556, 0.0, 13.029], [0.0, 0.0, 12.152], [-19.172, 2.293, 12.152], [-15.338, 0.0, 12.152], [-11.503, 2.293, 12.152], [-7.669, 0.0, 12.152], [-3.834, 2.293, 12.152], [-1.278, 2.293, 11.271], [-20.45, 4.586, 11.271], [-16.616, 2.293, 11.271], [-12.781, 4.586, 11.271], [-8.947, 2.293, 11.271], [-5.113, 4.586, 11.271], [-2.556, 0.0, 10.323], [-21.728, 2.293, 10.323], [-17.894, 0.0, 10.323], [-14.06, 2.293, 10.323], [-10.225, 0.0, 10.323], [-6.391, 2.293, 10.323], [-3.834, 2.293, 9.459], [0.0, 0.0, 9.459], [-19.172, 2.293, 9.459], [-15.338, 0.0, 9.459], [-11.503, 2.293, 9.459], [-7.669, 0.0, 9.459], [-5.113, 0.0, 8.436], [-1.278, 2.293, 8.436], [-20.45, 0.0, 8.436], [-16.616, 2.293, 8.436], [-12.781, 0.0, 8.436], [-8.947, 2.293, 8.436], [-6.391, 2.293, 7.73], [-2.556, 4.586, 7.73], [-21.728, 2.293, 7.73], [-17.894, 4.586, 7.73], [-14.06, 2.293, 7.73], [-10.225, 4.586, 7.73], [-7.669, 0.0, 7.034], [-3.834, 2.293, 7.034], [0.0, 0.0, 7.034], [-19.172, 2.293, 7.034], [-15.338, 0.0, 7.034], [-11.503, 2.293, 7.034]]}}], "notes_on_the_results": {"notes": ["in the first cell, the atoms of the sheet's lowest plane differ in height by 1.8 Å, so the barriers are means over unlike places", "in the second cell, the atoms of the sheet's lowest plane differ in height by 1.8 Å, so the barriers are means over unlike places", "a bond in the sheet has changed by over 10%, so the barriers only say where the free sheet's edges would lie"]}, "run_times": ["starting structure from the learned potential PET-MAD, 2 runs (82 to 88 atoms): 74 to 102 s each on 16 vCPUs (AMD EPYC).", "r²SCAN+rVV10 relaxation in our DFT code, 2 runs (82 to 88 atoms): 521 to 1,359 s each on 16 vCPUs (AMD EPYC).", "r²SCAN+rVV10 single point in our DFT code, 2 runs (82 to 88 atoms): 90 to 104 s each on 60 vCPUs (AMD EPYC).", "r²SCAN+rVV10 single points on the whole and its two parts in our DFT code, 2 runs (82 to 88 atoms): 342 to 385 s each on 16 vCPUs (AMD EPYC)."]}